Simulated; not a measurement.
{"formula": "Y2TiPt3Al4", "space_group": "P-4m2", "property": "Bader charges", "method": {"name": "r²SCAN, with Bader's analysis of the density", "program": "our DFT code", "known_error": "In our tests on over 100 crystals, our DFT code's and VASP's mean charges of an element differed by 0.01 e in the median, and by about 0.3 e at most, in perchlorates, where our DFT code's match a calculation with all the electrons."}, "notes": ["Sites are numbered by element in the order of the structure's list, and are given only where an element's atoms differ by 0.05 e or more.", "A Bader charge is not an oxidation state: in a salt it's usually smaller, and in an alloy it also counts how the atoms share the space.", "Our own script averages the atoms' charges, and gives any maximum of the density on a bond between two like atoms of a non-metal or metalloid to those atoms.", "Electrons between the atoms, as in an electride, count as an atom's unless the density has a maximum there.", "The values leave out spin–orbit coupling."], "structure": {"cell": {"a": 4.107, "c": 11.056}, "sites": [["Y", "2g", 0, 0.5, 0.2516], ["Ti", "1a", 0, 0, 0], ["Pt", "1b", 0.5, 0.5, 0], ["Pt", "2g", 0, 0.5, 0.6314], ["Al", "1c", 0.5, 0.5, 0.5], ["Al", "1d", 0, 0, 0.5], ["Al", "2g", 0, 0.5, 0.8535]], "relaxed_in": "r²SCAN", "starting_structure": "a calculated one from the Alexandria database"}, "values": {"mean_charges_e": {"Y": 1.75, "Ti": 1.02, "Pt": -3.33, "Al": 1.37}, "charges_of_unlike_sites_e": {"Pt1": -3.01, "Pt2": -3.49, "Al1": 1.91, "Al2": 1.93, "Al3": 0.81}, "mean_basin_volumes_Å3": {"Y": 15.8, "Ti": 13.1, "Pt": 34.4, "Al": 9.7}}, "ground_state": {"method": "r²SCAN", "program": "our DFT code", "energy_above_hull_meV_per_atom": 108, "magnetic_order": "none"}, "run_times": {"this_property": ["Our DFT code, r²SCAN single point with Bader charges (10 atoms, 432 k-points): 71 s on 4 vCPUs (Intel Xeon)."]}}